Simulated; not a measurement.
{"material": "RhSn₂ on InGaP₂(001)", "family": "metallic compounds on III–V and II–VI semiconductors", "design": {"semiconductor": "InGaP2", "face": "(001)", "contact": "RhSn2"}, "name": "RhSn₂ on InGaP₂(001)", "semiconductor": "InGaP2", "semiconductor_face": "(001)", "contact": "RhSn2", "contact_structure": "relaxed from COD 1523795", "contact_space_group": "I4/mcm", "spin": "none, so any magnetic order is left out", "terminating_element": null, "segregated_element": null, "method": "Periodic cells of alternating semiconductor and contact, each with two interfaces and its own orientation of the contact, which takes the strain. The learned potential PET-MAD chose each cell's endings and arrangement. Our DFT code then relaxed all but the semiconductor's middle in r²SCAN (PAW, 480 eV). A barrier joins r²SCAN's Fermi level to the bulk's HSE06 band edges through the electrostatic potential in that middle, with spin–orbit coupling in the valence edge. It and the interface energy are means of the cell's two interfaces. The interface energy is against the bulk semiconductor and the strained contact, whose strain energy is the learned potential's, at the chemical potentials given, which are in the middle of any range that is left free, and against the pure element for any added atoms. That with no reservoir has each cell at the potentials that favour it least, of those that the two crystals allow with the difference between the two mixed elements held as given. A relaxation has settled once its forces are under 0.12 eV/Å and the next step promises under 0.03 eV, or once they are under 0.35 eV/Å and two steps have gained under 0.03 eV.", "check_against_measurements": {"summary": "This method failed its comparison with measurements on such contacts. Against 47 published barriers of cleanly laid contacts on III–V crystals, nearly all pure metals and two on an antimony-covered face, it was 0.30 eV off (root mean square), and 0.19 eV too low on average. The difference between two contacts on one crystal was 0.22 eV off, which is worse than the 0.17 eV of predicting none, though the difference between two semiconductors under one metal did beat that. These compounds, the ordered alloys and interface energies are unchecked. So these values are this method's, and aren't known to be a real contact's.", "properties": {}}, "notes": ["every interface is clean and at 0 K; the search lets the outer 3 to 4 Å of each crystal mix, which for a reactive metal can take up most or all of the contact, as that may be only 11 Å thick", "the search is short and can miss the lowest arrangement, and the barriers have no image lowering or band bending", "the k-mesh is shifted to leave out the zone's centre, so states at a band's very edge aren't sampled; a negative barrier means that the Fermi level lies in the band, and its size is rough", "VASP supplied the band edges' small steps from the k-mesh to the true extrema, and the spin–orbit shift", "the two mixed elements' chemical potentials differ as the energies of formation of InP and GaP do, or as nearly as the contact allows", "InGaP₂ is an ordered crystal, which stands for the alloy with equal parts"], "caution": "Some of these results are doubtful; see the notes after them.", "electron_barrier_eV": 1.07, "hole_barrier_eV": 0.67, "hse06_band_gap_eV": 1.73, "interface_energy_J_per_m2": 0.82, "interface_energy_with_no_reservoir_J_per_m2": 1.1, "values_are": "means over the cells", "cells_without_a_result": 0, "barrier_standard_error_eV": 0.12, "barrier_standard_error_is": "from these cells' scatter", "chemical_potentials_against_the_elements_eV": {"In": -0.35, "Ga": -0.64, "P": -0.35, "Rh": -0.66, "Sn": -0.33}, "cells": [{"contact_face": "(001)", "contact_strains_percent": [-1.6, -1.6], "area_angstrom2": 80.1, "formula": "Ga20In25P43Rh18Sn40", "electron_barrier_eV": 1.19, "hole_barrier_eV": 0.55, "interface_energy_J_per_m2": 0.81, "rough_electron_barriers_at_the_semiconductors_upper_and_lower_faces_from_the_field_in_its_middle_eV": [1.03, 1.34], "k_mesh": [4, 4, 1], "largest_force_eV_per_angstrom": 0.088, "relaxation_settled": true, "thickest_mixed_layer_angstrom": 0.0, "contact_atoms": 58, "contact_atoms_over_3.6_angstrom_from_the_semiconductors": 40, "structure_from_the_learned_potential": {"lattice_angstrom": [[4.002, 8.004, 0.0], [-8.004, 4.002, 0.0], [-4.5, -1.647, 40.639]], "species": ["Rh", "Rh", "Rh", "Rh", "Sn", "Sn", "Sn", "Sn", "Sn", "Sn", "Sn", "Sn", "Rh", "Rh", "P", "P", "P", "In", "In", "In", "In", "In", "P", "P", "P", "P", "P", "Ga", "Ga", "Ga", "Ga", "Ga", "P", "P", "P", "P", "P", "In", "In", "In", "In", "In", "P", "P", "P", "P", "P", "Ga", "Ga", "Ga", "Ga", "Ga", "P", "P", "P", "P", "P", "In", "In", "In", "In", "In", "P", "P", "P", "P", "P", "Ga", "Ga", "Ga", "Ga", "Ga", "P", "P", "P", "P", "P", "In", "In", "In", "In", "In", "P", "P", "P", "P", "P", "Ga", "Ga", "Ga", "Ga", "Ga", "P", "P", "P", "P", "P", "In", "In", "In", "In", "In", "Sn", "Sn", "Sn", "Sn", "Sn", "Sn", "Sn", "Sn", "Rh", "Rh", "Rh", "Rh", "Sn", "Sn", "Sn", "Sn", "Sn", "Sn", "Sn", "Sn", "Rh", "Rh", "Rh", "Rh", "Sn", "Sn", "Sn", "Sn", "Sn", "Sn", "Sn", "Sn", "Rh", "Rh", "Rh", "Rh", "Sn", "Sn", "Sn", "Sn", "Sn", "Sn", "Sn", "Sn"], "cartesian_positions_angstrom": [[-2.778, 4.002, -14.913], [-0.585, 7.906, -14.872], [-6.8, 6.001, -14.792], [-4.722, 9.927, -14.629], [-4.456, 5.677, -13.467], [1.363, 4.346, -13.43], [1.707, 7.685, -13.389], [-6.999, 3.711, -13.361], [-0.436, 10.167, -13.35], [-1.153, 2.423, -13.323], [-1.191, 5.724, -13.264], [-3.534, 8.37, -12.74], [-2.919, 4.012, -12.021], [-1.135, 7.995, -11.879], [-5.248, 4.014, -11.224], [-5.594, 8.071, -11.161], [1.032, 7.98, -11.012], [-2.034, 5.964, -10.135], [-2.185, 2.317, -10.04], [-1.857, 9.709, -9.956], [-5.961, 5.977, -9.744], [1.945, 6.05, -9.666], [-0.117, 2.017, -8.445], [-3.898, 10.03, -8.376], [-3.897, 6.036, -8.305], [-0.151, 5.941, -8.293], [-3.993, 2.018, -8.241], [-4.002, 4.025, -7.0], [-3.976, 8.031, -7.024], [0.009, 0.028, -7.077], [-0.03, 3.972, -7.024], [0.001, 7.983, -7.018], [-6.02, 4.028, -5.717], [2.0, 3.998, -5.73], [2.022, 7.987, -5.729], [-2.006, 3.988, -5.684], [-1.992, 8.013, -5.691], [-2.001, 10.005, -4.164], [-6.003, 6.003, -4.164], [2.001, 6.003, -4.164], [-2.001, 2.001, -4.164], [-2.001, 6.003, -4.164], [0.0, 10.005, -2.616], [-4.002, 6.003, -2.616], [-4.002, 10.005, -2.616], [0.0, 2.001, -2.616], [0.0, 6.003, -2.616], [-4.002, 4.002, -1.308], [-4.002, 8.004, -1.308], [0.0, 0.0, -1.308], [0.0, 4.002, -1.308], [0.0, 8.004, -1.308], [-6.003, 4.002, 0.0], [2.001, 4.002, 0.0], [2.001, 8.004, 0.0], [-2.001, 4.002, 0.0], [-2.001, 8.004, 0.0], [-2.001, 10.005, 1.549], [-6.003, 6.003, 1.549], [2.001, 6.003, 1.549], [-2.001, 2.001, 1.549], [-2.001, 6.003, 1.549], [0.0, 10.005, 3.098], [-4.002, 6.003, 3.098], [-4.002, 10.005, 3.098], [0.0, 2.001, 3.098], [0.0, 6.003, 3.098], [-4.002, 4.002, 4.406], [-4.002, 8.004, 4.406], [0.0, 0.0, 4.406], [0.0, 4.002, 4.406], [0.0, 8.004, 4.406], [-6.006, 3.99, 5.715], [2.0, 3.993, 5.704], [2.005, 8.011, 5.715], [-2.001, 3.995, 5.71], [-1.999, 8.002, 5.712], [2.008, 5.998, 7.245], [-2.007, 5.999, 7.257], [-6.028, 5.996, 7.258], [-1.998, 9.996, 7.276], [-1.998, 2.007, 7.278], [0.007, 6.007, 8.79], [-4.02, 5.982, 8.795], [-4.013, 9.959, 8.812], [-3.998, 2.0, 8.836], [-0.001, 2.023, 8.841], [-4.01, 11.978, 10.08], [0.005, 7.988, 10.118], [-4.035, 7.943, 10.129], [-4.0, 4.012, 10.136], [0.035, 4.06, 10.145], [-6.014, 3.979, 11.408], [-2.015, 7.973, 11.402], [1.991, 7.95, 11.424], [-1.981, 4.042, 11.442], [-5.988, 7.989, 11.524], [-1.552, 1.979, 12.854], [-6.706, 5.928, 12.907], [-2.484, 9.967, 12.908], [-1.902, 6.047, 13.023], [2.498, 6.004, 13.054], [-0.031, 6.263, 15.325], [-1.336, 9.287, 15.497], [-2.457, 2.445, 15.5], [-6.086, 4.323, 15.528], [-3.26, 5.421, 15.524], [-4.251, 8.361, 15.548], [0.838, 3.333, 15.589], [2.894, 7.561, 15.577], [-1.232, 4.348, 17.077], [0.703, 8.327, 17.075], [-3.243, 10.359, 17.203], [-5.212, 6.332, 17.276], [-0.957, 6.681, 18.486], [-1.542, 1.991, 18.502], [2.394, 6.639, 18.541], [-6.951, 4.703, 18.58], [-3.534, 8.006, 18.598], [-0.895, 10.051, 18.568], [1.112, 4.046, 18.603], [-3.573, 4.63, 18.602], [0.767, 8.344, 19.988], [-5.246, 6.347, 20.104], [-1.238, 4.343, 20.021], [-3.246, 10.351, 20.066], [0.439, 6.004, 21.459], [-5.56, 4.006, 21.494], [-2.926, 2.686, 21.46], [-4.946, 8.697, 21.499], [3.096, 8.046, 21.467], [-2.891, 6.033, 21.487], [-1.574, 8.658, 21.464], [0.404, 2.672, 21.52], [-1.244, 4.344, 22.972], [-3.247, 10.356, 22.904], [0.771, 8.347, 22.915], [-5.27, 6.357, 22.938], [-1.543, 2.002, 24.418], [-3.536, 7.992, 24.373], [-0.925, 6.675, 24.352], [-6.923, 4.702, 24.427], [1.09, 3.975, 24.566], [-0.919, 10.021, 24.354], [-3.558, 4.612, 24.349], [2.37, 6.626, 24.376]]}, "structure_relaxed_in_r2scan": {"lattice_angstrom": [[4.002, 8.004, 0.0], [-8.004, 4.002, 0.0], [-4.433, -1.679, 40.645]], "species": ["Rh", "Rh", "Rh", "Rh", "Sn", "Sn", "Sn", "Sn", "Sn", "Sn", "Sn", "Sn", "Rh", "Rh", "P", "P", "P", "In", "In", "In", "In", "In", "P", "P", "P", "P", "P", "Ga", "Ga", "Ga", "Ga", "Ga", "P", "P", "P", "P", "P", "In", "In", "In", "In", "In", "P", "P", "P", "P", "P", "Ga", "Ga", "Ga", "Ga", "Ga", "P", "P", "P", "P", "P", "In", "In", "In", "In", "In", "P", "P", "P", "P", "P", "Ga", "Ga", "Ga", "Ga", "Ga", "P", "P", "P", "P", "P", "In", "In", "In", "In", "In", "P", "P", "P", "P", "P", "Ga", "Ga", "Ga", "Ga", "Ga", "P", "P", "P", "P", "P", "In", "In", "In", "In", "In", "Sn", "Sn", "Sn", "Sn", "Sn", "Sn", "Sn", "Sn", "Rh", "Rh", "Rh", "Rh", "Sn", "Sn", "Sn", "Sn", "Sn", "Sn", "Sn", "Sn", "Rh", "Rh", "Rh", "Rh", "Sn", "Sn", "Sn", "Sn", "Sn", "Sn", "Sn", "Sn", "Rh", "Rh", "Rh", "Rh", "Sn", "Sn", "Sn", "Sn", "Sn", "Sn", "Sn", "Sn"], "cartesian_positions_angstrom": [[-2.819, 4.023, -14.912], [-0.633, 7.918, -14.865], [-6.834, 6.026, -14.809], [-4.78, 9.932, -14.714], [-4.508, 5.687, -13.461], [1.333, 4.37, -13.428], [1.64, 7.662, -13.425], [-7.118, 3.774, -13.246], [-0.436, 10.194, -13.352], [-1.18, 2.419, -13.298], [-1.235, 5.715, -13.276], [-3.526, 8.418, -12.766], [-2.929, 4.028, -12.013], [-1.108, 7.993, -11.911], [-5.235, 4.019, -11.226], [-5.577, 8.059, -11.182], [1.066, 7.985, -11.016], [-2.009, 5.982, -10.133], [-2.163, 2.324, -10.034], [-1.845, 9.693, -9.963], [-5.949, 5.987, -9.728], [1.952, 6.035, -9.67], [-0.104, 2.008, -8.439], [-3.892, 10.027, -8.385], [-3.882, 6.032, -8.303], [-0.135, 5.934, -8.293], [-3.984, 2.015, -8.246], [-3.999, 4.023, -6.994], [-3.972, 8.037, -7.024], [0.014, 0.019, -7.073], [-0.023, 3.959, -7.018], [0.01, 7.978, -7.016], [-6.015, 4.026, -5.719], [2.005, 4.0, -5.733], [2.027, 7.988, -5.731], [-2.002, 3.987, -5.688], [-1.988, 8.012, -5.698], [-2.001, 10.005, -4.164], [-6.003, 6.003, -4.164], [2.001, 6.003, -4.164], [-2.001, 2.001, -4.164], [-2.001, 6.003, -4.164], [0.0, 10.005, -2.616], [-4.002, 6.003, -2.616], [-4.002, 10.005, -2.616], [0.0, 2.001, -2.616], [0.0, 6.003, -2.616], [-4.002, 4.002, -1.308], [-4.002, 8.004, -1.308], [0.0, 0.0, -1.308], [0.0, 4.002, -1.308], [0.0, 8.004, -1.308], [-6.003, 4.002, 0.0], [2.001, 4.002, 0.0], [2.001, 8.004, 0.0], [-2.001, 4.002, 0.0], [-2.001, 8.004, 0.0], [-2.001, 10.005, 1.549], [-6.003, 6.003, 1.549], [2.001, 6.003, 1.549], [-2.001, 2.001, 1.549], [-2.001, 6.003, 1.549], [0.0, 10.005, 3.098], [-4.002, 6.003, 3.098], [-4.002, 10.005, 3.098], [0.0, 2.001, 3.098], [0.0, 6.003, 3.098], [-4.002, 4.002, 4.406], [-4.002, 8.004, 4.406], [0.0, 0.0, 4.406], [0.0, 4.002, 4.406], [0.0, 8.004, 4.406], [-6.009, 3.996, 5.718], [1.996, 3.995, 5.71], [2.003, 8.015, 5.718], [-2.005, 3.997, 5.715], [-2.002, 8.008, 5.714], [1.993, 6.002, 7.243], [-2.031, 6.002, 7.253], [-6.047, 5.999, 7.261], [-2.009, 10.001, 7.273], [-2.003, 2.008, 7.281], [-0.019, 6.02, 8.781], [-4.043, 5.984, 8.799], [-4.025, 9.968, 8.81], [-4.01, 2.006, 8.834], [-0.016, 2.03, 8.857], [-4.043, 11.976, 10.092], [-0.02, 7.992, 10.108], [-4.064, 7.956, 10.119], [-4.024, 4.011, 10.134], [0.001, 4.078, 10.144], [-6.04, 3.992, 11.422], [-2.048, 7.971, 11.395], [1.951, 7.941, 11.424], [-2.02, 4.059, 11.444], [-6.014, 8.01, 11.512], [-1.549, 1.982, 12.826], [-6.724, 5.963, 12.908], [-2.382, 9.969, 12.92], [-1.921, 6.056, 13.038], [2.356, 6.002, 13.098], [-0.0, 6.282, 15.344], [-1.294, 9.262, 15.526], [-2.468, 2.448, 15.5], [-6.04, 4.312, 15.529], [-3.252, 5.419, 15.563], [-4.264, 8.37, 15.53], [0.889, 3.312, 15.588], [2.939, 7.591, 15.584], [-1.188, 4.353, 17.088], [0.751, 8.336, 17.131], [-3.217, 10.334, 17.206], [-5.19, 6.334, 17.306], [-0.93, 6.688, 18.501], [-1.501, 1.989, 18.504], [2.416, 6.622, 18.559], [-6.934, 4.704, 18.569], [-3.506, 7.995, 18.605], [-0.859, 10.066, 18.581], [1.146, 4.05, 18.6], [-3.552, 4.632, 18.603], [0.793, 8.357, 20.021], [-5.231, 6.342, 20.127], [-1.208, 4.346, 20.029], [-3.232, 10.362, 20.068], [0.454, 6.005, 21.473], [-5.549, 4.012, 21.508], [-2.88, 2.679, 21.471], [-4.919, 8.702, 21.505], [3.115, 8.039, 21.496], [-2.876, 6.036, 21.493], [-1.558, 8.664, 21.477], [0.431, 2.677, 21.533], [-1.234, 4.355, 22.941], [-3.216, 10.358, 22.908], [0.783, 8.341, 22.915], [-5.244, 6.369, 22.952], [-1.507, 1.988, 24.429], [-3.494, 7.978, 24.378], [-0.9, 6.658, 24.393], [-6.905, 4.702, 24.434], [1.122, 3.978, 24.552], [-0.897, 10.015, 24.368], [-3.548, 4.589, 24.338], [2.381, 6.594, 24.401]]}}, {"contact_face": "(110)", "contact_strains_percent": [3.7, -1.0], "area_angstrom2": 80.1, "formula": "Ga20In25P40Rh24Sn42", "electron_barrier_eV": 0.95, "hole_barrier_eV": 0.79, "interface_energy_J_per_m2": 0.82, "k_mesh": [6, 2, 1], "largest_force_eV_per_angstrom": 0.077, "relaxation_settled": true, "thickest_mixed_layer_angstrom": 0.0, "contact_atoms": 66, "contact_atoms_over_3.6_angstrom_from_the_semiconductors": 44, "structure_from_the_learned_potential": {"lattice_angstrom": [[4.002, 4.002, 0.0], [-12.006, 8.004, 0.0], [-5.294, 1.288, 41.248]], "species": ["Sn", "Sn", "Sn", "Sn", "Sn", "Sn", "Sn", "Sn", "Sn", "Rh", "Rh", "Rh", "Rh", "Rh", "Rh", "Sn", "Sn", "Sn", "In", "In", "In", "In", "In", "P", "P", "P", "P", "P", "Ga", "Ga", "Ga", "Ga", "Ga", "P", "P", "P", "P", "P", "In", "In", "In", "In", "In", "P", "P", "P", "P", "P", "Ga", "Ga", "Ga", "Ga", "Ga", "P", "P", "P", "P", "P", "In", "In", "In", "In", "In", "P", "P", "P", "P", "P", "Ga", "Ga", "Ga", "Ga", "Ga", "P", "P", "P", "P", "P", "In", "In", "In", "In", "In", "P", "P", "P", "P", "P", "Ga", "Ga", "Ga", "Ga", "Ga", "P", "P", "P", "P", "P", "In", "In", "In", "In", "In", "Sn", "Sn", "Sn", "Rh", "Rh", "Rh", "Rh", "Rh", "Rh", "Sn", "Sn", "Sn", "Sn", "Sn", "Sn", "Sn", "Sn", "Sn", "Sn", "Sn", "Sn", "Rh", "Rh", "Rh", "Rh", "Rh", "Rh", "Sn", "Sn", "Sn", "Sn", "Sn", "Sn", "Sn", "Sn", "Sn", "Sn", "Sn", "Sn", "Rh", "Rh", "Rh", "Rh", "Rh", "Rh", "Sn", "Sn", "Sn"], "cartesian_positions_angstrom": [[1.654, 2.28, -14.652], [-5.696, 5.798, -14.659], [-3.579, 3.636, -14.64], [-0.474, 4.438, -14.624], [-4.939, 8.984, -14.472], [-7.076, 11.097, -14.457], [-2.703, 6.64, -13.044], [-1.31, 1.451, -13.027], [-8.018, 8.06, -12.83], [-8.887, 10.826, -12.509], [-0.039, 6.047, -12.541], [-7.156, 5.294, -12.473], [-10.735, 8.829, -12.411], [-5.258, 7.248, -12.399], [-1.999, 4.002, -12.042], [-4.661, 4.499, -11.609], [0.661, 3.602, -11.603], [-4.978, 9.199, -10.638], [-7.088, 10.935, -10.584], [-1.823, 5.68, -9.958], [-2.154, 2.363, -9.928], [-10.015, 9.674, -9.887], [-5.972, 6.413, -9.856], [-0.087, 2.002, -8.385], [-3.889, 6.009, -8.39], [-7.953, 5.956, -8.344], [-8.046, 10.05, -8.336], [0.003, 6.007, -8.254], [-8.011, 8.009, -7.054], [-3.994, 4.047, -7.015], [-3.915, 7.974, -7.025], [-0.082, 0.027, -7.026], [0.002, 3.966, -7.008], [-10.032, 8.01, -5.749], [-1.964, 8.01, -5.691], [-5.976, 7.994, -5.756], [1.972, 3.998, -5.687], [-1.997, 4.002, -5.708], [-6.003, 10.005, -4.164], [-2.001, 6.003, -4.164], [-6.003, 6.003, -4.164], [2.001, 2.001, -4.164], [-2.001, 2.001, -4.164], [-8.004, 6.003, -2.616], [0.0, 6.003, -2.616], [-4.002, 6.003, -2.616], [-8.004, 10.005, -2.616], [0.0, 2.001, -2.616], [-8.004, 8.004, -1.308], [-4.002, 4.002, -1.308], [-4.002, 8.004, -1.308], [0.0, 0.0, -1.308], [0.0, 4.002, -1.308], [-10.005, 8.004, 0.0], [-2.001, 8.004, 0.0], [-6.003, 8.004, 0.0], [2.001, 4.002, 0.0], [-2.001, 4.002, 0.0], [-6.003, 10.005, 1.549], [-2.001, 6.003, 1.549], [-6.003, 6.003, 1.549], [2.001, 2.001, 1.549], [-2.001, 2.001, 1.549], [-8.004, 6.003, 3.098], [0.0, 6.003, 3.098], [-4.002, 6.003, 3.098], [-8.004, 10.005, 3.098], [0.0, 2.001, 3.098], [-8.004, 8.004, 4.406], [-4.002, 4.002, 4.406], [-4.002, 8.004, 4.406], [0.0, 0.0, 4.406], [0.0, 4.002, 4.406], [-9.999, 7.981, 5.726], [-2.006, 8.002, 5.708], [-6.009, 8.014, 5.726], [2.007, 3.996, 5.708], [-2.0, 3.998, 5.692], [-2.005, 2.008, 7.241], [-2.0, 5.99, 7.242], [-9.967, 9.997, 7.252], [-6.044, 6.002, 7.256], [-6.007, 9.998, 7.316], [0.015, 2.03, 8.76], [-4.018, 5.957, 8.762], [-0.0, 5.997, 8.794], [-8.001, 5.959, 8.877], [-8.017, 10.024, 8.882], [0.042, 3.995, 10.091], [-4.046, 3.995, 10.098], [-0.036, 0.099, 10.12], [-3.975, 7.885, 10.128], [-8.004, 7.986, 10.179], [-1.996, 3.994, 11.339], [-5.958, 7.941, 11.445], [-10.062, 8.054, 11.451], [1.998, 4.104, 11.472], [-2.002, 7.884, 11.484], [-9.609, 10.04, 12.96], [-6.344, 5.964, 12.981], [-2.36, 2.162, 13.029], [-1.654, 5.822, 13.046], [-5.094, 8.924, 13.691], [-6.834, 11.031, 13.743], [-4.405, 4.674, 14.697], [0.499, 3.355, 14.72], [0.015, 6.018, 15.142], [-8.776, 10.763, 15.509], [-7.188, 5.28, 15.508], [-10.715, 8.858, 15.571], [-1.957, 3.993, 15.634], [-5.186, 7.128, 15.621], [-7.962, 7.988, 15.942], [-1.368, 1.319, 16.142], [-2.553, 6.707, 16.13], [-4.92, 8.944, 17.558], [-7.033, 11.08, 17.571], [-3.572, 3.543, 17.722], [-0.371, 4.443, 17.738], [1.781, 2.316, 17.766], [-5.736, 5.664, 17.753], [-2.639, 6.65, 19.136], [-1.301, 1.333, 19.155], [-7.974, 8.002, 19.018], [-7.331, 5.31, 19.912], [-1.964, 3.984, 20.0], [-8.628, 10.701, 19.92], [-5.325, 7.339, 19.89], [0.032, 5.996, 19.943], [-10.619, 8.656, 19.918], [-5.98, 10.003, 20.626], [-4.644, 4.654, 20.697], [0.697, 3.328, 20.741], [-6.914, 6.918, 22.127], [-1.564, 5.578, 22.193], [-0.214, 0.258, 22.201], [-3.726, 7.742, 22.155], [-2.385, 2.392, 22.222], [-9.046, 9.092, 22.148], [-4.647, 4.658, 23.655], [0.703, 3.324, 23.728], [-5.978, 9.999, 23.612], [-5.318, 7.332, 24.343], [0.007, 5.975, 24.432], [-10.607, 8.674, 24.427], [-7.311, 5.327, 24.408], [-1.959, 3.974, 24.461], [-8.65, 10.688, 24.434], [-7.973, 7.996, 25.195], [-2.655, 6.659, 25.218], [-1.302, 1.326, 25.34]]}, "structure_relaxed_in_r2scan": {"lattice_angstrom": [[4.002, 4.002, 0.0], [-12.006, 8.004, 0.0], [-5.289, 1.285, 41.207]], "species": ["Sn", "Sn", "Sn", "Sn", "Sn", "Sn", "Sn", "Sn", "Sn", "Rh", "Rh", "Rh", "Rh", "Rh", "Rh", "Sn", "Sn", "Sn", "In", "In", "In", "In", "In", "P", "P", "P", "P", "P", "Ga", "Ga", "Ga", "Ga", "Ga", "P", "P", "P", "P", "P", "In", "In", "In", "In", "In", "P", "P", "P", "P", "P", "Ga", "Ga", "Ga", "Ga", "Ga", "P", "P", "P", "P", "P", "In", "In", "In", "In", "In", "P", "P", "P", "P", "P", "Ga", "Ga", "Ga", "Ga", "Ga", "P", "P", "P", "P", "P", "In", "In", "In", "In", "In", "P", "P", "P", "P", "P", "Ga", "Ga", "Ga", "Ga", "Ga", "P", "P", "P", "P", "P", "In", "In", "In", "In", "In", "Sn", "Sn", "Sn", "Rh", "Rh", "Rh", "Rh", "Rh", "Rh", "Sn", "Sn", "Sn", "Sn", "Sn", "Sn", "Sn", "Sn", "Sn", "Sn", "Sn", "Sn", "Rh", "Rh", "Rh", "Rh", "Rh", "Rh", "Sn", "Sn", "Sn", "Sn", "Sn", "Sn", "Sn", "Sn", "Sn", "Sn", "Sn", "Sn", "Rh", "Rh", "Rh", "Rh", "Rh", "Rh", "Sn", "Sn", "Sn"], "cartesian_positions_angstrom": [[1.644, 2.301, -14.648], [-5.664, 5.788, -14.649], [-3.57, 3.653, -14.623], [-0.474, 4.439, -14.62], [-4.937, 8.976, -14.428], [-7.098, 11.105, -14.424], [-2.689, 6.657, -13.097], [-1.315, 1.45, -13.078], [-8.021, 8.052, -12.848], [-8.93, 10.865, -12.45], [-0.058, 6.053, -12.499], [-7.127, 5.275, -12.422], [-10.746, 8.879, -12.419], [-5.228, 7.185, -12.399], [-1.995, 3.988, -12.045], [-4.635, 4.491, -11.629], [0.642, 3.625, -11.612], [-5.013, 9.148, -10.653], [-7.056, 10.984, -10.602], [-1.836, 5.682, -9.973], [-2.146, 2.323, -9.949], [-10.009, 9.696, -9.876], [-5.97, 6.39, -9.844], [-0.087, 2.007, -8.376], [-3.89, 5.999, -8.378], [-7.978, 5.96, -8.363], [-8.013, 10.038, -8.35], [0.001, 6.004, -8.261], [-8.015, 8.005, -7.055], [-3.995, 4.035, -7.011], [-3.923, 7.977, -7.031], [-0.076, 0.019, -7.032], [-0.003, 3.97, -7.008], [-10.03, 8.008, -5.746], [-1.97, 8.009, -5.691], [-5.983, 7.996, -5.753], [1.974, 4.0, -5.69], [-2.0, 4.002, -5.705], [-6.003, 10.005, -4.164], [-2.001, 6.003, -4.164], [-6.003, 6.003, -4.164], [2.001, 2.001, -4.164], [-2.001, 2.001, -4.164], [-8.004, 6.003, -2.616], [0.0, 6.003, -2.616], [-4.002, 6.003, -2.616], [-8.004, 10.005, -2.616], [0.0, 2.001, -2.616], [-8.004, 8.004, -1.308], [-4.002, 4.002, -1.308], [-4.002, 8.004, -1.308], [0.0, 0.0, -1.308], [0.0, 4.002, -1.308], [-10.005, 8.004, 0.0], [-2.001, 8.004, 0.0], [-6.003, 8.004, 0.0], [2.001, 4.002, 0.0], [-2.001, 4.002, 0.0], [-6.003, 10.005, 1.549], [-2.001, 6.003, 1.549], [-6.003, 6.003, 1.549], [2.001, 2.001, 1.549], [-2.001, 2.001, 1.549], [-8.004, 6.003, 3.098], [0.0, 6.003, 3.098], [-4.002, 6.003, 3.098], [-8.004, 10.005, 3.098], [0.0, 2.001, 3.098], [-8.004, 8.004, 4.406], [-4.002, 4.002, 4.406], [-4.002, 8.004, 4.406], [0.0, 0.0, 4.406], [0.0, 4.002, 4.406], [-10.001, 7.986, 5.727], [-2.006, 8.004, 5.71], [-6.009, 8.017, 5.726], [2.007, 3.998, 5.71], [-2.001, 3.999, 5.696], [-2.002, 2.007, 7.249], [-2.001, 5.991, 7.247], [-9.967, 9.999, 7.261], [-6.039, 6.004, 7.262], [-6.007, 10.001, 7.32], [0.015, 2.03, 8.77], [-4.016, 5.966, 8.771], [-0.001, 5.998, 8.793], [-7.998, 5.973, 8.877], [-8.015, 10.02, 8.886], [0.034, 4.001, 10.098], [-4.037, 3.994, 10.099], [-0.031, 0.094, 10.135], [-3.98, 7.903, 10.135], [-8.004, 7.989, 10.189], [-2.001, 3.999, 11.353], [-5.96, 7.982, 11.464], [-10.058, 8.033, 11.478], [1.992, 4.114, 11.473], [-1.996, 7.902, 11.473], [-9.633, 10.048, 12.953], [-6.318, 5.978, 12.975], [-2.34, 2.162, 13.064], [-1.678, 5.848, 13.052], [-5.036, 8.955, 13.716], [-6.882, 10.997, 13.763], [-4.378, 4.651, 14.715], [0.478, 3.375, 14.737], [-0.016, 6.012, 15.15], [-8.834, 10.792, 15.519], [-7.135, 5.27, 15.526], [-10.734, 8.886, 15.529], [-1.96, 3.954, 15.615], [-5.145, 7.084, 15.572], [-7.961, 7.991, 15.955], [-1.356, 1.324, 16.21], [-2.554, 6.694, 16.19], [-4.91, 8.92, 17.536], [-7.036, 11.088, 17.543], [-3.58, 3.538, 17.729], [-0.353, 4.439, 17.732], [1.775, 2.343, 17.764], [-5.713, 5.65, 17.765], [-2.62, 6.657, 19.144], [-1.323, 1.323, 19.16], [-7.961, 8.016, 19.0], [-7.358, 5.347, 19.93], [-1.951, 3.969, 19.988], [-8.608, 10.683, 19.944], [-5.305, 7.339, 19.852], [0.02, 5.992, 19.955], [-10.619, 8.657, 19.853], [-5.974, 10.017, 20.622], [-4.638, 4.653, 20.693], [0.709, 3.318, 20.744], [-6.913, 6.95, 22.117], [-1.592, 5.582, 22.177], [-0.226, 0.269, 22.198], [-3.711, 7.714, 22.145], [-2.361, 2.38, 22.209], [-9.033, 9.068, 22.129], [-4.644, 4.66, 23.628], [0.717, 3.328, 23.697], [-5.988, 10.001, 23.583], [-5.315, 7.338, 24.332], [0.031, 5.944, 24.403], [-10.625, 8.702, 24.391], [-7.313, 5.329, 24.367], [-1.966, 3.982, 24.461], [-8.641, 10.677, 24.464], [-7.977, 7.982, 25.159], [-2.642, 6.672, 25.176], [-1.286, 1.333, 25.318]]}}], "notes_on_the_results": {"notes": ["the search could add or remove atoms at the chemical potentials given, as if from a reservoir, and the interface energy includes what that gained; had the two crystals been their only source, with pure elements left over or the alloy's proportions shifted, the same cells would give 1.10 J/m², or less if those elements reacted in turn", "along (001) this ordered alloy is a stack of pure planes, and the search tried only three of each face's four endings, so which parent compound's layer meets the contact, and a surplus of up to a plane, may come from that limit or from only a slight preference"]}, "run_times": ["structure search with the learned potential PET-MAD, 4 runs (146 to 185 atoms): 619 to 1,112 s each on 16 vCPUs (AMD EPYC).", "r²SCAN relaxation in our DFT code, 2 runs (146 to 151 atoms): 178 to 204 s each on 16 vCPUs (AMD EPYC).", "r²SCAN single point in our DFT code (146 atoms): 320 s on 60 vCPUs (Intel Xeon).", "r²SCAN single point in our DFT code (151 atoms): 181 s on 16 vCPUs (AMD EPYC)."]}